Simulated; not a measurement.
{"formula": "MgPd4Zn", "space_group": "C2/m", "property": "optical response and colour of a metal", "method": {"name": "r²SCAN", "program": "dft", "known_error": "In our tests on 21 metals, its reflectance near 633 nm missed the measured one by 4 percentage points in the median, but by 19 to 28 in copper, TiN and AuAl₂, and in an earlier test by 38 in VN."}, "notes": ["The spectrum is that of independent particles, without local fields or spin–orbit coupling. The free electrons' damping isn't calculated, but taken as 0.1 eV. The transitions between bands are smeared by 0.1 eV, and their lifetimes, which would smooth peaks and dips, are left out.", "A reflectance is a flat surface's at normal incidence, and the colour is that of its mirror reflection in daylight. They and ε are means over polarisations. The film is free-standing and has that mean ε, and the sunlight is AM1.5G. The sphere is far smaller than the wavelength, and a value for a range is a mean over photon energy.", "The lowest plasmon is taken as the first energy at which ε₁ rises through zero with an ε₂ under 2, or under 5 if that zero is sharp."], "structure": {"cell": {"a": 10.668, "b": 2.943, "c": 5.852, "beta": 105.92}, "sites": [["Mg", "2a", 0, 0, 0], ["Pd", "4i", 0.3398, 0, 0.1764], ["Pd", "4i", 0.3452, 0, 0.6656], ["Zn", "2c", 0, 0, 0.5]], "relaxed_in": "r²SCAN", "starting_structure": "a calculated one from the Alexandria database"}, "values": {"unscreened_plasma_energy_of_free_electrons_eV": 6.46, "least_unscreened_plasma_energy_over_polarisations_eV": 6.09, "polarisation_of_plasmon_and_onset": "none, as they are those of the mean ε", "lowest_plasmon_eV": null, "interband_onset_eV": null, "reflectance_percent": {"450 nm": 51, "550 nm": 57, "633 nm": 61, "650 nm": 61}, "permittivity_at_633_nm": {"ε1": -7.3, "ε2": 14}, "interband_ε2": {"0.5 eV": 27, "0.75 eV": 13, "1 eV": 16, "1.25 eV": 18, "1.5 eV": 18, "2 eV": 13, "3 eV": 9.1, "5 eV": 5.5}, "plasmonic_quality_−ε1/ε2_at_633_nm": 0.51, "colour_CIELAB": {"L*": 80, "a*": 1, "b*": 6, "C*": 6}, "sunlight_absorbed_by_an_opaque_piece_percent": 35, "daylight_through_a_10_nm_film_percent": 33, "width_of_hyperbolic_range_eV": 0.0, "absorption_of_a_small_sphere_in_water_um2_per_um3": {"400 to 700 nm": 23, "700 to 1350 nm": 6.0}, "mean_interband_ε2_from_800_to_2500_nm": 17}, "ground_state": {"method": "r²SCAN", "program": "dft", "energy_above_hull_meV_per_atom": 37, "magnetic_order": "none"}, "notes_on_the_results": {"notes": ["The free electrons' plasma energy is 6.46 eV (6.6 perpendicular to the bc plane, 6.6 along b and 6.1 along c). The mean ε₁ first rises through zero at 6.79 eV, but with an ε₂ of 2.9 that is too damped to count as a plasmon. With such a loss a zero counts only if its width is under a fifth of its energy, and this one's width is 4.00 eV. The mean ε has no plasmon up to 24 eV.", "Up to 8 eV, the mean ε₂ of the transitions between bands has a local peak of 19 at 1.3 eV. It is already over 1 at 0.3 eV, the lowest energy that is looked at, so no onset is given.", "At 633 nm, by axis, ε is −9.6 + 14i along b, −9.1 + 14i along c and −3.2 + 15i perpendicular to the bc plane. Depending on the polarisation, the reflectance runs from 54 to 65%, a contrast of 11 points.", "The absorption of a small sphere of it in water has no strong, clear peak between 0.5 and 5 eV, but rises to 80 μm² per μm³ by 5 eV. The sphere's plasmon needs ε₁ near −3.5 and a small ε₂.", "From 6.63 eV to 6.99 eV, ε₁ is negative for one polarisation and positive for another. But to count as hyperbolic it has to be larger in size than ε₂ in both, and no such range is 0.05 eV wide. Within that stretch it comes nearest at 6.78 eV, where ε is −0.21 + 2.9i perpendicular to the bc plane and 0.21 + 2.9i along c."]}, "run_times": {"this_property": ["r²SCAN single point with independent-particle optics (6 atoms, 768 k-points, 97 bands, k·p interpolation between the k-points): 2.6 min on 4 vCPUs (AMD EPYC)."]}}